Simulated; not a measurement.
{"formula": "Ce3Ga3Ge2O10S3", "space_group": "C2", "property": "the band gap in LAK, TASK, mTASK or HLE17, semilocal stand-ins for a hybrid", "method": {"name": "a meta-GGA made for gaps, starting from the crystal as relaxed in r²SCAN", "program": "VASP 6.6.1", "settings": {"functional": "LAK"}, "run_in": "LAK", "in_general": "Each meta-GGA is self-consistent on the ground state's structure and magnetic order, without spin–orbit coupling. Against measured gaps, our mean signed errors for s–p semiconductors and for insulators over 4.5 eV were: TASK +0.1 and −0.5 eV, mTASK +0.4 and +0.5, LAK −0.2 and −2.4, HLE17 −0.3 and −1.7, and r²SCAN −0.6 and −2.5. All were low for oxides with empty d shells, and TASK averaged −0.7 in oxides and fluorides. VASP gives the levels, and our own scripts find the band edges. Any check in GPAW calls Libxc through a wrapper of our own for LAK and HLE17, and makes some of its PAW files afresh.", "caveats": ["In an insulator, potentials of this kind put the f levels of Ce too near the Fermi level. So a real gap that involves them usually comes out too small, and is often missing where the shell holds electrons.", "The starting structure is from Yan et al., Dalton Transactions, 2025, doi:10.1039/d5dt01100k."]}, "notes": ["In an insulator, potentials of this kind put the f levels of Ce too near the Fermi level. So a real gap that involves them usually comes out too small, and is often missing where the shell holds electrons."], "values": {"band_gap_in_LAK_in_eV": 1.05, "excess_of_the_least_direct_gap_over_the_band_gap_in_LAK_in_eV": 0}, "structure": {"cell": {"a": 22.955, "b": 10.11, "c": 14.842, "beta": 130.25}, "sites": [["Ce", "4c", 0.0085, 0, 0.1332], ["Ce", "4c", 0.0139, 0.0047, 0.639], ["Ce", "4c", 0.1777, 0.4421, 0.8019], ["Ce", "4c", 0.1798, 0.4254, 0.3051], ["Ce", "4c", 0.1895, 0.4665, 0.5643], ["Ce", "4c", 0.1928, 0.4664, 0.0674], ["Ga", "2a", 0, 0.4446, 0], ["Ga", "2b", 0, 0.4416, 0.5], ["Ga", "4c", 0.0003, 0.4436, 0.2487], ["Ga", "4c", 0.0938, 0.7283, 0.5925], ["Ga", "4c", 0.0941, 0.7288, 0.3429], ["Ga", "4c", 0.0955, 0.7275, 0.0964], ["Ga", "4c", 0.0952, 0.7277, 0.8473], ["Ge", "4c", 0.1658, 0.1326, 0.4107], ["Ge", "4c", 0.1667, 0.1334, 0.6713], ["Ge", "4c", 0.1666, 0.1352, 0.1737], ["Ge", "4c", 0.1669, 0.1355, 0.9094], ["O", "2a", 0, 0.8078, 0], ["O", "2b", 0, 0.8125, 0.5], ["O", "4c", 0.0009, 0.8102, 0.7522], ["O", "4c", 0.0781, 0.0579, 0.3414], ["O", "4c", 0.0794, 0.0607, 0.5579], ["O", "4c", 0.0805, 0.0567, 0.068], ["O", "4c", 0.0815, 0.0588, 0.8514], ["O", "4c", 0.0873, 0.5451, 0.5848], ["O", "4c", 0.0878, 0.545, 0.8411], ["O", "4c", 0.0888, 0.5447, 0.0901], ["O", "4c", 0.0886, 0.5454, 0.3371], ["O", "4c", 0.163, 0.1106, 0.7867], ["O", "4c", 0.1704, 0.2991, 0.4438], ["O", "4c", 0.1718, 0.1554, 0.2977], ["O", "4c", 0.1716, 0.3013, 0.1498], ["O", "4c", 0.1731, 0.3026, 0.661], ["O", "4c", 0.1729, 0.3041, 0.9336], ["O", "4c", 0.2461, 0.0367, 0.512], ["O", "4c", 0.248, 0.0419, 0.7281], ["O", "4c", 0.2478, 0.0428, 0.233], ["O", "4c", 0.2485, 0.0455, 0.0157], ["S", "4c", 0.0081, 0.3158, 0.1323], ["S", "4c", 0.0097, 0.3175, 0.6356], ["S", "4c", 0.1537, 0.8087, 0.2788], ["S", "4c", 0.1552, 0.7939, 0.7801], ["S", "4c", 0.16, 0.7824, 0.5341], ["S", "4c", 0.1638, 0.7797, 0.0399]], "relaxed_in": "r²SCAN", "starting_structure": "a measured one, from a paper's table"}, "notes_on_the_results": {"notes": ["Band gap in LAK, by VASP, on the structure and in the magnetic order that r²SCAN gave: 1.05 eV, direct, at Γ. Both edges belong to the majority spin.", "Band gap in r²SCAN itself, by our DFT code in the ground state: 0.77 eV, direct, at a point near k = (0.83, 0, 0). Here k is in the reciprocal axes of the conventional cell.", "Moments within atomic spheres in LAK: Ce 0.94 μB (r²SCAN has 0.93)."]}, "run_times": {"this_calculation": ["VASP, LAK ground state and band-edge search, including its r²SCAN start (84 atoms, 18 k-points, spin-polarised): 19 h on 60 vCPUs (Intel Xeon)."]}}